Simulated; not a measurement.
{"formula": "Rb2KInF6", "space_group": "Fm-3m", "property": "dielectric response", "method": {"name": "r²SCAN perturbation theory, at 0 K", "program": "dft", "known_error": "In our tests against measurements, in r²SCAN, electronic permittivities of main-group and closed-shell compounds were typically 4% too high (65 crystals)."}, "notes": ["The indices and the reflectance, at normal incidence, hold well below the gap and above the vibrations, and the polarisability is by Clausius and Mossotti's relation.", "Tensors have x along a and y in the plane of a and b, and a Born tensor is that of the atom at its site's listed position, with a row for each direction of the field.", "The listed frequencies are harmonic, at Γ and transverse, with each degenerate set given once, and a negative one is imaginary. Stability away from Γ wasn't calculated.", "The remaining notes are on the crystal's structure and ground state.", "A real form can lie above another if it is made at high pressure or temperature. DFT can also misrank two forms, as r²SCAN puts rutile above anatase, and hcp Co above bcc.", "The gap of a halide in r²SCAN is typically 25 to 35% too narrow, by our tests."], "caution": "Some of these results are doubtful; see the notes after them.", "values": {"static_permittivity": null, "electronic_permittivity": 2.02, "ionic_permittivity": null, "refractive_index": 1.42, "principal_refractive_indices": [1.421, 1.421, 1.421], "birefringence": 0.0, "reflectance_below_the_gap": 0.03, "electronic_polarisability_Å3_per_formula_unit": 11.5, "static_permittivity_tensor": null, "electronic_permittivity_tensor": [[2.02, 0, 0], [0, 2.02, 0], [0, 0, 2.02]], "born_charges_e": [{"site": "Rb", "mean": 1.21}, {"site": "K", "mean": 1.21}, {"site": "In", "mean": 2.88}, {"site": "F", "mean": -1.08, "tensor": [[-1.46, 0, 0], [0, -0.9, 0], [0, 0, -0.9]]}], "infrared_active_frequencies_cm-1": [38, 161, 217, 475], "permittivity_that_each_adds": null, "other_optical_frequencies_cm-1": [-79, 42, 91, 192, 407, 524], "highest_polar_longitudinal_frequency_cm-1": 517}, "structure": {"cell": {"a": 9.121}, "sites": [["Rb", "8c", 0.25, 0.25, 0.25], ["K", "4a", 0, 0, 0], ["In", "4b", 0.5, 0.5, 0.5], ["F", "24e", 0.2729, 0, 0]], "relaxed_in": "r²SCAN", "starting_structure": "a measured one from the Crystallography Open Database"}, "measured": ["The measured highest Raman-active phonon that isn't an LO mode is 507 cm⁻¹, by Raman scattering (quoted by Vtyurin et al., OAJ Materials and Devices, 2021).", "A measured frequency includes anharmonicity, which a harmonic one leaves out, and a mode that the measurement doesn't see can lie higher."], "ground_state": {"method": "r²SCAN", "program": "dft", "energy_above_hull_meV_per_atom": 15, "magnetic_order": "none"}, "notes_on_the_results": {"notes": ["The static permittivity is too unsure to count as a result. A vibration at Γ is imaginary, at 79i cm⁻¹, so in r²SCAN the crystal would distort, unless zero-point motion or heat holds it. The ions' response holds only at a minimum. Moving the atoms along the vibration at 79i cm⁻¹ would lower the space group to I4/m, R-3 or C2/m, or further, depending on how its components are combined. As calculated, the static permittivity would be 22.3.", "The lowest optical vibration's kinetic energy is 100% F, and the highest one's 100% F.", "The structure's symmetry forbids piezoelectricity.", "The remaining notes are on the crystal's structure and ground state.", "The crystal lies 15 meV per atom above another structure of this formula, a measured one (COD 1529484) in space group P2_1/c."]}, "run_times": {"this_property": ["r²SCAN DFPT Γ-point phonons, permittivity and Born charges with their ground state (10 atoms, 4×4×4 k-mesh, further k-points of its own for the field's response): 51 s on 4 vCPUs (Intel Xeon 6975P-C)."]}}